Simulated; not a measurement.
{"formula": "Rb3Ge2Br7", "space_group": "P2_1/c", "property": "relaxed structure and formation energy", "method": {"name": "r²SCAN+rVV10", "program": "dft"}, "notes": ["A learned potential took the relaxation's first steps, and DFT finished it. No distortion of lower symmetry was looked for, except any that an order of spins or orbitals brings, so the crystal may be unstable against one.", "The hull is built from a list of measured and predicted phases of these elements, in the same method. Most of those were relaxed by a learned potential and then loosely by DFT, which in a few left the potential's cell as it was.", "A label such as Rb1 counts that element's sites, in the structure's order.", "The formation energy is relative to bcc Rb, diamond Ge and solid Br₂.", "Our list of phases has no other structure of this formula, so none was compared.", "The gap of a halide in r²SCAN+rVV10 is typically 25 to 35% too narrow, by our tests."], "values": {"formation_energy_eV_per_atom": -1.329, "energy_above_hull_meV_per_atom": 0, "cohesive_energy_eV_per_atom": 3.08, "band_gap_eV": 3.09, "gap_is_direct": false, "least_direct_gap_eV": 3.16, "density_g_per_cm3": 3.95, "volume_Å3_per_atom": 33.63, "magnetic_order": "none", "dimensions_of_bonding": 3, "is_polar": false, "nearest_neighbours_Å": {"Ge–Br": 2.52, "Rb–Br": 3.35}, "neighbours": {"Rb1": "9 Br at 3.43 to 3.65 Å", "Rb2": "8 Br at 3.36 to 3.64 Å", "Rb3": "8 Br at 3.35 to 3.64 Å", "Ge1 and Ge2": "4 Br (3 at 2.52 to 2.70 and 1 at 3.08 to 3.17 Å) [GeBr₄, with angles of 84 to 173°; more Br from 3.33 Å]", "Br1, Br3 and Br6": "1 Ge at 2.54 to 2.70 Å and 4 Rb at 3.43 to 3.64 Å", "Br2, Br4 and Br7": "1 Ge at 2.52 to 2.55 Å and 3 Rb at 3.44 to 3.65 Å", "Br5": "2 Ge at 3.08 and 3.17 Å and 4 Rb (1 at 3.35, 1 at 3.36 and 2 at 3.43 Å)"}, "shortest_distances_of_other_pairs_Å": {"Ge–Ge": 3.82}, "lowest_mixture_of_other_formulas": [{"formula": "RbGeBr3", "space_group": "P2_12_12_1", "share_of_atoms": 0.694, "formation_energy_eV_per_atom": -1.19, "structure_is_by_analogy": true}, {"formula": "Rb4GeBr6", "space_group": "R-3c", "share_of_atoms": 0.306, "formation_energy_eV_per_atom": -1.627, "structure_is_by_analogy": true}], "energy_above_that_mixture_meV_per_atom": -5}, "measured": ["Measured at an unlisted temperature: a = 10.126 Å, b = 12.777 Å, c = 13.189 Å and β = 102.06° (Thiele et al., Zeitschrift für anorganische und allgemeine Chemie 578, 149, 1989; COD 1541041). The relaxed volume is 3.3% smaller. In the measured cell, the relaxed fractional coordinates put every atom within 0.13 Å of its measured place.", "Measured: volume 34.77 Å³/atom (diffraction)."], "structure": {"cell": {"a": 9.965, "b": 12.609, "c": 13.091, "beta": 101.09}, "sites": [["Rb", "4e", 0.0507, 0.1773, 0.4667], ["Rb", "4e", 0.2796, 0.6828, 0.3615], ["Rb", "4e", 0.3868, 0.1932, 0.8119], ["Ge", "4e", 0.1766, 0.0081, 0.1461], ["Ge", "4e", 0.3602, 0.5454, 0.0717], ["Br", "4e", 0.0831, 0.1888, 0.2004], ["Br", "4e", 0.1623, 0.0585, 0.9557], ["Br", "4e", 0.1774, 0.006, 0.6731], ["Br", "4e", 0.1985, 0.5565, 0.8981], ["Br", "4e", 0.2748, 0.7264, 0.614], ["Br", "4e", 0.412, 0.1624, 0.5473], ["Br", "4e", 0.4296, 0.0558, 0.1955]], "relaxed_in": "r²SCAN+rVV10", "before_relaxation": {"source": "a measured one from the Crystallography Open Database", "space_group": "P2_1/c", "cell": {"a": 10.126, "b": 12.777, "c": 13.189, "beta": 102.06}, "sites": [["Rb", "4e", 0.0502, 0.1786, 0.4656], ["Rb", "4e", 0.2797, 0.6842, 0.361], ["Rb", "4e", 0.3877, 0.1908, 0.8127], ["Ge", "4e", 0.1754, 0.0102, 0.1471], ["Ge", "4e", 0.3579, 0.5452, 0.0695], ["Br", "4e", 0.0836, 0.1884, 0.1991], ["Br", "4e", 0.1614, 0.0589, 0.9588], ["Br", "4e", 0.1825, 0.0046, 0.672], ["Br", "4e", 0.1931, 0.5568, 0.8993], ["Br", "4e", 0.2758, 0.7243, 0.6138], ["Br", "4e", 0.411, 0.159, 0.5455], ["Br", "4e", 0.4221, 0.0592, 0.2012]]}}, "notes_on_the_results": {"notes": ["Through its 4 Br, each Ge shares a corner with 1 Ge (Ge–Br–Ge 177°). That count leaves out Rb.", "The RbGeBr₃ in the mixture lies 4 meV per atom below a measured form, which is in space group Pna2_1 (COD 1541040).", "The relaxed crystal is itself among the listed phases, one from the Materials Project, and the Materials Project or the COD lists a sample in its space group.", "No moments survive from a start with parallel spins.", "The band gap is indirect, from a point near k = (0.35, 0, −0.24) to the zone-boundary point k = (0, 0.5, 0.5). The least direct gap lies at a point near k = (0.49, 0.3, 0.02). Here k is in the reciprocal axes of the conventional cell."], "on_the_method": {"known_error": "On compounds with a large volume per atom in our tests, it missed measured formation enthalpies by 0.06 eV per atom and volumes by 1.7% on average. Its competing phases and elements may have used any of our builds. Put on one zero, their energies agreed within 0.13 meV per atom in nine of ten, but about one magnetic run in fifty ended in another state."}}, "run_times": {"relaxation_and_ground_state": ["The learned potential PET-MAD, first guess at the structure, which DFT may not use (48 atoms): 9 s on 4 vCPUs (AMD EPYC).", "r²SCAN+rVV10 single point, 2 runs (48 atoms): 23 s (6 k-points, spin-polarised) and 23 s (24 k-points) on 16 vCPUs (AMD EPYC).", "r²SCAN+rVV10 relaxation (48 atoms, 6 k-points, 8 steps): 34 s on 16 vCPUs (AMD EPYC).", "r²SCAN+rVV10 single point with band energies, 4 runs (48 atoms, 12 k-points): from 12 s (bands at 6 k-points) to 62 s (bands at 75 k-points) on 16 vCPUs (AMD EPYC), summing to 2.6 min.", "Together these used 63 vCPU-minutes."]}}